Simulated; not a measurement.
{"material": "amorphous SiO₂/largely crystalline HfO₂ with an oxide layer of 75% Tm and 25% In", "family": "dipole layers between amorphous silica and largely crystalline hafnia", "design": {"dopant": "Tm", "codopant": "In", "share": 25}, "added_cations_1e14_per_cm2": {"In": 1.81, "Tm": 5.44}, "method": "Learned potentials made this structure. NEP89 quenched the two films, and PET-MAD relaxed them, and then, with every mass set to 25 u, melted the middle of the stack at 5000 K, held it at 3200 K for 4.5 ps, cooled it to 1400 K in 9 ps and then to 100 K, and relaxed it. r²SCAN in our DFT code at 500 eV (PAW, Γ point, dipole correction) then relaxed it for up to 12 steps, towards 0.12 eV/Å. Atoms tagged 0 stayed where the potentials put them, and those tagged 2 moved as one body. The undoped stacks' and crystalline oxides' values were calculated beforehand in our DFT code, with the same PAW files. A threshold shift is the vacuum step of a blank, which is the same stack with a layer of HfO₂, less this stack's. The learned potential is poor for open 4f shells, so it melted Lu in place of Tm, and only the DFT relaxation tells the two apart. There Tm is trivalent, with its 4f electrons held in the core, so their levels are left out of the gap.", "check_against_measurements": "This method missed its check: for six elements, differences between mean shifts were 0.32 V off, where 0.25 was allowed and predicting no change gives 0.44. That supports a large change's direction, and not its size. The other quantities are unchecked. No measured shift was compared for In. No measured shift was compared for Tm.", "limits": "There is no silicon channel, gate metal or fixed charge, and the layer was put at the interface by hand. The potentials have no explicit long-range electrostatics. PET-MAD's energies favour large dipoles more than r²SCAN's do, so it probably exaggerates differences between layers. The slab's free faces can set its gap. The melt's height is fixed by an assumed volume for each oxide, which the added thickness mostly repeats.", "note": "This is one small glass. Its step scatters from glass to glass by 0.6 to 1.2 V, depending on the layer, so only the mean of many is a prediction. A state's shares are as our DFT code divides it among the atoms, and another division would give other shares.", "caution": "Some of these results are doubtful; see the notes after them.", "zero_of_the_shifts": "The blank only adds HfO₂ to HfO₂, which should shift nothing, yet its vacuum step lies 0.26 ± 0.05 V from that of the stack with no layer, for an unknown cause. So the zero of these shifts is unsure by about that much, and those from the blank were mostly more negative than the measured ones. This layer's mean shift is negative from the blank and positive from the stack with no layer, so the calculation doesn't show which way it moves a threshold.", "threshold_shift_of_all_cells_V": {"mean": -0.171, "standard_error": 0.075, "cells": 128, "mean_from_the_stack_with_no_layer": 0.094}, "r2SCAN": {"vacuum_step_hafnia_less_silica_eV": -1.339, "slab_gap_eV": 4.209, "highest_filled_state_shares": {"Si": 0.0, "O": 0.95, "Hf": 0.02, "In": 0.01, "Tm": 0.01}, "lowest_empty_state_shares": {"Si": 0.06, "O": 0.6, "Hf": 0.06, "In": 0.23, "Tm": 0.06}, "threshold_shift_V": -0.034, "largest_force_left_eV_per_angstrom": 0.055, "dopants": {"In": {"effective_coordination_number": 4.73, "oxygen_bond_angstrom": 2.129, "share_of_its_oxygens_on_Si": 0.5, "share_of_its_oxygens_on_Hf": 0.12}, "Tm": {"effective_coordination_number": 4.96, "oxygen_bond_angstrom": 2.203, "share_of_its_oxygens_on_Si": 0.48, "share_of_its_oxygens_on_Hf": 0.48}}, "Si_O_Si_bridges": 42, "oxygens_on_one_Si": 12, "O_O_bonds": 0}, "structure_from_the_learned_potentials": {"cell_angstrom": [10.5, 10.5, 29.0], "elements": "Si Si Si O Si O Si O O O O Si Si Si Si O O Si O Si Si O O Si O Si O O Si O O Si O Si O Si Si O Si Si Si O O O O O O O O Si O O O O Si O O O O O O O O O O O O O O O O O O Hf Hf O O O O O O O O O Hf O O O O O O O O Hf O O O Hf O Hf O O Hf O Hf Hf Hf O O O Hf O O Hf Hf O O Hf O O Hf Hf O O O Hf Hf O O Hf Hf O Hf O O O O Hf Hf O O Hf O O O O In O In O Tm O Tm O O Tm O Tm O O Tm O O Tm", "tags": "10111100011101110101110110100110100001000111000001010100100100000101011121111211211122212221211122121122112222222211222211212111121121211212122111111111111111111111", "positions_angstrom": [[3.361, 3.956, 14.277], [4.583, 10.281, 6.132], [4.587, 6.404, 10.54], [9.906, 0.035, 11.832], [0.239, 9.242, 11.436], [8.426, 4.082, 10.076], [7.96, 3.932, 8.518], [3.571, 0.845, 5.374], [2.392, 4.998, 7.636], [1.921, 1.558, 12.03], [5.756, 7.048, 9.6], [9.036, 6.774, 12.112], [2.43, 1.911, 5.891], [2.765, 0.299, 11.432], [4.639, 3.295, 10.366], [3.049, 0.625, 9.87], [4.439, 0.126, 7.735], [1.882, 3.121, 11.65], [9.932, 1.533, 7.391], [9.453, 3.871, 11.296], [8.644, 1.008, 11.532], [4.684, 7.033, 12.037], [4.771, 2.489, 8.913], [10.157, 1.438, 15.482], [5.091, 4.842, 10.486], [3.667, 1.329, 8.537], [3.147, 6.517, 9.762], [2.744, 3.464, 5.463], [8.448, 7.494, 6.689], [10.078, 6.656, 14.632], [4.079, 0.014, 12.319], [3.612, 7.319, 6.42], [10.194, 7.993, 12.406], [7.721, 10.218, 5.951], [0.664, 5.128, 5.771], [2.115, 6.365, 8.468], [6.062, 6.389, 8.158], [8.949, 2.536, 12.033], [2.249, 4.91, 6.012], [8.604, 1.15, 8.244], [9.87, 1.815, 5.787], [3.02, 3.444, 10.595], [0.071, 8.824, 9.906], [8.95, 6.857, 10.476], [9.361, 3.34, 5.45], [0.924, 1.578, 5.322], [7.606, 2.42, 8.06], [9.434, 7.773, 7.967], [8.337, 8.736, 5.649], [10.007, 7.408, 9.38], [4.711, 6.505, 7.298], [5.39, 2.441, 11.457], [7.852, 10.403, 7.564], [7.474, 0.545, 12.562], [9.651, 4.77, 6.193], [9.295, 4.494, 7.766], [0.673, 6.324, 9.172], [6.132, 10.405, 5.606], [3.072, 6.178, 5.363], [9.541, 5.17, 12.352], [4.128, 8.732, 5.833], [7.008, 7.414, 7.383], [8.808, 6.131, 5.859], [6.715, 4.896, 8.148], [2.352, 7.602, 7.429], [4.993, 7.253, 14.886], [8.712, 0.802, 5.208], [1.808, 9.5, 11.675], [2.51, 1.845, 7.518], [8.646, 0.96, 9.875], [7.657, 7.02, 12.842], [0.515, 3.624, 10.957], [8.625, 1.641, 23.719], [3.349, 7.096, 19.614], [8.489, 10.316, 19.702], [4.233, 6.626, 17.866], [0.869, 1.607, 16.523], [8.595, 3.392, 21.765], [9.425, 3.203, 18.125], [10.185, 0.151, 14.527], [0.94, 8.627, 23.792], [2.342, 8.941, 19.176], [7.025, 5.051, 19.846], [1.468, 3.657, 18.819], [4.749, 5.129, 22.249], [8.628, 8.634, 23.728], [8.592, 10.381, 21.773], [8.537, 8.569, 15.545], [5.869, 3.383, 21.952], [3.379, 1.634, 23.731], [8.598, 6.892, 21.763], [4.724, 4.432, 13.598], [0.625, 6.886, 21.963], [3.296, 3.181, 19.629], [3.743, 2.492, 14.883], [9.613, 5.158, 20.044], [3.38, 8.625, 23.719], [7.339, 6.883, 23.345], [6.814, 3.51, 17.632], [10.005, 5.138, 22.25], [4.614, 8.611, 20.146], [7.132, 6.439, 17.704], [7.333, 3.387, 23.345], [3.346, 6.863, 21.771], [8.17, 6.94, 19.588], [3.826, 10.422, 19.441], [10.005, 8.632, 22.262], [3.339, 10.386, 21.774], [3.34, 3.374, 21.765], [3.378, 5.12, 23.725], [10.006, 1.635, 22.257], [0.938, 1.636, 23.787], [0.936, 5.135, 23.783], [7.336, 10.385, 23.353], [8.544, 6.679, 16.114], [4.525, 0.326, 17.696], [0.617, 3.385, 21.966], [2.09, 10.381, 23.362], [6.19, 8.63, 23.777], [0.618, 10.382, 21.979], [8.113, 3.193, 19.664], [5.668, 5.145, 18.334], [6.184, 5.134, 23.774], [4.589, 1.712, 20.17], [8.626, 5.142, 23.716], [0.137, 5.085, 18.368], [8.074, 3.35, 16.048], [9.853, 2.911, 14.78], [7.319, 1.41, 19.465], [2.088, 6.877, 23.356], [0.561, 8.471, 18.441], [1.513, 6.504, 18.919], [4.748, 1.634, 22.255], [9.822, 8.489, 20.164], [6.186, 1.64, 23.778], [9.776, 1.702, 20.179], [9.558, 7.01, 18.023], [4.756, 8.629, 22.252], [0.482, 1.733, 18.484], [5.864, 10.384, 21.968], [7.355, 8.729, 19.465], [2.089, 3.381, 23.354], [5.871, 6.879, 21.954], [4.283, 5.138, 20.038], [1.232, 8.125, 16.603], [8.68, 1.28, 16.229], [4.368, 8.788, 13.54], [2.533, 5.03, 15.249], [6.028, 6.004, 13.62], [9.843, 4.971, 16.472], [3.157, 7.053, 15.928], [6.622, 2.296, 15.104], [0.382, 4.777, 14.512], [2.247, 1.318, 19.308], [7.49, 5.157, 15.154], [5.47, 1.549, 13.302], [5.666, 10.202, 14.493], [7.77, 10.356, 14.735], [4.262, 3.589, 17.918], [2.491, 8.317, 14.303], [5.008, 2.034, 16.632], [2.078, 3.88, 13.12], [10.102, 10.318, 18.348], [0.417, 8.618, 14.695]]}, "structure_after_r2SCAN": {"cell_angstrom": [10.5, 10.5, 29.0], "elements": "Si Si Si O Si O Si O O O O Si Si Si Si O O Si O Si Si O O Si O Si O O Si O O Si O Si O Si Si O Si Si Si O O O O O O O O Si O O O O Si O O O O O O O O O O O O O O O O O O Hf Hf O O O O O O O O O Hf O O O O O O O O Hf O O O Hf O Hf O O Hf O Hf Hf Hf O O O Hf O O Hf Hf O O Hf O O Hf Hf O O O Hf Hf O O Hf Hf O Hf O O O O Hf Hf O O Hf O O O O In O In O Tm O Tm O O Tm O Tm O O Tm O O Tm", "tags": "10111100011101110101110110100110100001000111000001010100100100000101011121111211211122212221211122121122112222222211222211212111121121211212122111111111111111111111", "positions_angstrom": [[3.32, 3.727, 14.209], [4.583, 10.281, 6.132], [4.577, 6.365, 10.52], [9.937, -0.018, 11.781], [0.232, 9.16, 11.422], [8.411, 4.034, 10.074], [7.96, 3.932, 8.518], [3.571, 0.845, 5.374], [2.392, 4.998, 7.636], [1.948, 1.404, 12.006], [5.748, 7.031, 9.603], [9.046, 6.638, 12.088], [2.43, 1.911, 5.891], [2.776, 0.156, 11.374], [4.649, 3.261, 10.368], [3.032, 0.565, 9.829], [4.439, 0.126, 7.735], [1.866, 2.954, 11.599], [9.932, 1.533, 7.391], [9.446, 3.733, 11.256], [8.632, 0.902, 11.503], [4.673, 6.948, 12.028], [4.771, 2.489, 8.913], [10.126, 1.131, 15.336], [5.08, 4.81, 10.472], [3.667, 1.329, 8.537], [3.136, 6.501, 9.76], [2.744, 3.464, 5.463], [8.448, 7.494, 6.689], [10.001, 6.403, 14.508], [4.108, -0.161, 12.214], [3.612, 7.319, 6.42], [10.174, 7.895, 12.377], [7.721, 10.218, 5.951], [0.664, 5.128, 5.771], [2.115, 6.365, 8.468], [6.062, 6.389, 8.158], [8.876, 2.438, 12.018], [2.249, 4.91, 6.012], [8.604, 1.15, 8.244], [9.87, 1.815, 5.787], [3.028, 3.356, 10.604], [0.061, 8.758, 9.896], [8.943, 6.768, 10.455], [9.361, 3.34, 5.45], [0.924, 1.578, 5.322], [7.606, 2.42, 8.06], [9.434, 7.773, 7.967], [8.337, 8.736, 5.649], [9.992, 7.35, 9.369], [4.711, 6.505, 7.298], [5.455, 2.405, 11.413], [7.852, 10.403, 7.564], [7.46, 0.365, 12.485], [9.651, 4.77, 6.193], [9.295, 4.494, 7.766], [0.667, 6.281, 9.153], [6.132, 10.405, 5.606], [3.072, 6.178, 5.363], [9.597, 5.038, 12.284], [4.128, 8.732, 5.833], [7.008, 7.414, 7.383], [8.808, 6.131, 5.859], [6.715, 4.896, 8.148], [2.352, 7.602, 7.429], [4.995, 7.039, 14.832], [8.712, 0.802, 5.208], [1.812, 9.367, 11.637], [2.51, 1.845, 7.518], [8.646, 0.915, 9.856], [7.649, 6.833, 12.806], [0.486, 3.398, 10.893], [8.423, 1.209, 23.546], [3.201, 6.669, 19.469], [8.337, 9.898, 19.514], [4.134, 6.22, 17.745], [0.834, 1.235, 16.388], [8.392, 2.96, 21.591], [9.304, 2.835, 17.948], [10.121, -0.162, 14.394], [0.738, 8.195, 23.619], [2.2, 8.519, 19.054], [6.852, 4.629, 19.714], [1.326, 3.245, 18.676], [4.547, 4.698, 22.076], [8.426, 8.202, 23.555], [8.39, 9.949, 21.599], [8.452, 8.282, 15.51], [5.667, 2.951, 21.779], [3.177, 1.202, 23.558], [8.395, 6.46, 21.59], [4.649, 4.264, 13.518], [0.422, 6.454, 21.79], [3.154, 2.752, 19.449], [3.728, 2.249, 14.753], [9.447, 4.735, 19.877], [3.178, 8.193, 23.546], [7.136, 6.451, 23.172], [6.725, 3.119, 17.488], [9.803, 4.706, 22.077], [4.463, 8.183, 19.985], [7.026, 6.006, 17.557], [7.131, 2.955, 23.172], [3.143, 6.431, 21.598], [8.015, 6.529, 19.42], [3.672, 9.993, 19.279], [9.803, 8.201, 22.089], [3.137, 9.954, 21.601], [3.138, 2.942, 21.592], [3.176, 4.689, 23.552], [9.803, 1.203, 22.084], [0.736, 1.204, 23.614], [0.733, 4.704, 23.61], [7.134, 9.953, 23.18], [8.454, 6.369, 15.98], [4.333, -0.122, 17.52], [0.415, 2.953, 21.793], [1.887, 9.949, 23.189], [5.987, 8.199, 23.603], [0.416, 9.951, 21.806], [7.962, 2.781, 19.474], [5.539, 4.718, 18.189], [5.982, 4.702, 23.601], [4.434, 1.279, 20.004], [8.423, 4.71, 23.543], [0.014, 4.69, 18.227], [8.039, 3.039, 15.933], [9.846, 2.605, 14.659], [7.176, 0.992, 19.245], [1.886, 6.445, 23.183], [0.429, 8.069, 18.316], [1.362, 6.098, 18.813], [4.546, 1.203, 22.082], [9.645, 8.073, 20.003], [5.984, 1.208, 23.605], [9.604, 1.288, 19.999], [9.433, 6.619, 17.878], [4.554, 8.197, 22.079], [0.346, 1.328, 18.328], [5.662, 9.952, 21.795], [7.206, 8.315, 19.266], [1.887, 2.949, 23.18], [5.668, 6.448, 21.781], [4.118, 4.701, 19.877], [1.166, 7.732, 16.51], [8.666, 0.977, 16.111], [4.337, 8.599, 13.485], [2.487, 4.759, 15.214], [5.999, 5.794, 13.54], [9.751, 4.64, 16.319], [3.14, 6.783, 15.84], [6.608, 1.974, 14.987], [0.33, 4.519, 14.408], [2.096, 0.895, 19.144], [7.441, 4.838, 14.99], [5.474, 1.36, 13.18], [5.591, 10.02, 14.454], [7.714, 10.074, 14.654], [4.167, 3.136, 17.768], [2.472, 8.094, 14.24], [4.964, 1.582, 16.474], [2.032, 3.693, 13.069], [9.977, 9.906, 18.187], [0.394, 8.337, 14.619]]}, "notes_on_the_results": {"known_limit": "Where our DFT code holds a lanthanide's 4f shell in the core, it uses pslibrary's PAW files with an added f projector. That projector was set by agreement with VASP, so a repeat in VASP isn't wholly independent. "}, "run_times": ["melt and quench of 2 cells with the learned potential PET-MAD, 64 runs (164 atoms): 2,062 to 6,628 s each on 4 vCPUs (AMD EPYC, Intel Xeon).", "r²SCAN relaxation in our DFT code, 128 runs (164 atoms): 166 to 1,168 s each on 16 vCPUs (AMD EPYC, Intel Xeon).", "HSE06 single point in our DFT code, 4 runs (164 atoms): 522 to 1,091 s each on 16 vCPUs (AMD EPYC, Intel Xeon)."]}